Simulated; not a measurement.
{"formula": "Ba2La2ZnW2O12", "space_group": "R-3", "property": "phonon spectrum", "method": {"name": "harmonic phonons by finite displacements in r²SCAN", "program": "The DFT code for the forces and phonopy 4.13 for the interpolation, with our own scripts for the force constants and sums", "known_error": "In our tests of r²SCAN on insulators without moments, the highest optical frequency at Γ, without any longitudinal shift, was typically 1.3% from the measured one (91 crystals) and the entropy at 298 K 1.2% (62), with nine in ten within about 6 and 4%, but one soft polar mode was 30% too low."}, "notes": ["The force constants are from frozen waves at 4 distinct wavevectors, on a superlattice that is at least 11 Å across.", "The LO–TO splitting is from Born charges and ε∞ found by perturbation theory with r²SCAN.", "The optical frequencies at Γ are without the shift of the longitudinal modes.", "The sums over the modes are given whether or not the crystal survives to each temperature, and leave out anharmonicity and thermal expansion.", "An instability between the calculated wavevectors could be missed, as could a weak one to a uniform strain.", "The Debye temperature is that of a Debye spectrum with the same mean frequency, and can lie far from the usual one, which rests on the sound waves.", "The dispersion's lines are in the reciprocal axes of the conventional cell, and run from Γ up to the wave that doubles the primitive cell. A point with * is interpolated, which is least sure for the lowest branches, and can make a real mode imaginary. At ζ = 0 the longitudinal modes have their shift for that direction.", "Wavevectors q are in the reciprocal axes of the conventional cell.", "The values leave out spin–orbit coupling.", "The remaining notes are on the crystal's structure and ground state.", "In a wide-gap oxide of Ti, V, Nb, Ta, Mo or W, the gap in r²SCAN is typically 0 to 15% below the measured edge of absorption, by our tests."], "structure": {"cell": {"a": 5.698, "c": 27.456}, "sites": [["Ba", "6c", 0, 0, 0.1338], ["La", "6c", 0, 0, 0.293], ["Zn", "3a", 0, 0, 0], ["W", "6c", 0, 0, 0.4185], ["O", "18f", 0.0084, 0.4662, 0.1175], ["O", "18f", 0.0283, 0.4476, 0.2949]], "relaxed_in": "r²SCAN", "starting_structure": "a calculated one from the Open Quantum Materials Database"}, "values": {"has_imaginary_modes": false, "highest_frequency_cm-1": 842, "optical_frequencies_at_gamma_cm-1": [81, 81, 88, 89, 89, 91, 103, 104, 104, 123, 144, 144, 144, 144, 152, 153, 153, 161, 161, 184, 184, 190, 207, 227, 227, 228, 245, 245, 286, 296, 296, 299, 321, 321, 324, 404, 418, 418, 428, 438, 438, 466, 489, 489, 561, 573, 573, 667, 667, 676, 676, 698, 828, 837], "highest_longitudinal_frequency_at_gamma_cm-1": 842, "frequencies_at_zone_boundary_cm-1": {"q = (0, 0, 3/2)": [41, 41, 53, 53, 66, 90, 93, 93, 98, 100, 112, 112, 126, 139, 139, 142, 142, 154, 154, 158, 166, 166, 184, 184, 199, 215, 220, 229, 229, 235, 235, 293, 293, 300, 317, 331, 331, 400, 403, 414, 414, 426, 440, 440, 467, 488, 488, 573, 573, 663, 668, 668, 676, 676, 702, 836, 842], "q = (1/2, 0, 1/2)": [57, 64, 67, 74, 76, 81, 85, 89, 98, 100, 107, 110, 129, 130, 134, 136, 151, 153, 156, 160, 163, 190, 198, 200, 203, 234, 235, 236, 243, 257, 270, 284, 292, 298, 314, 340, 361, 390, 403, 406, 418, 425, 429, 485, 490, 502, 507, 525, 563, 587, 662, 670, 680, 725, 766, 820, 823], "q = (0, 1/2, 1)": [62, 63, 69, 76, 79, 84, 84, 89, 96, 99, 105, 110, 120, 134, 134, 136, 149, 150, 161, 163, 170, 187, 195, 198, 201, 222, 237, 241, 251, 254, 272, 288, 290, 294, 320, 351, 353, 390, 400, 402, 421, 426, 432, 488, 489, 503, 507, 538, 563, 576, 661, 674, 677, 724, 765, 820, 823]}, "dispersion_cm-1": {"(ζ, 0, 0)": {"ζ = 0": [0, 0, 0, 81, 81, 88, 89, 90, 91, 103, 104, 104, 123, 144, 144, 144, 152, 153, 153, 160, 161, 162, 184, 190, 207, 213, 227, 227, 228, 245, 254, 286, 296, 299, 321, 321, 324, 404, 414, 418, 428, 438, 438, 456, 466, 489, 489, 561, 573, 588, 667, 667, 676, 698, 763, 828, 837], "ζ = 3/4*": [47, 48, 61, 73, 81, 88, 93, 96, 97, 104, 106, 110, 128, 131, 134, 139, 145, 149, 151, 157, 165, 176, 184, 190, 210, 224, 230, 233, 239, 249, 271, 287, 291, 299, 311, 333, 344, 391, 406, 412, 422, 427, 433, 467, 486, 491, 495, 555, 569, 589, 667, 672, 686, 695, 757, 829, 830], "ζ = 3/2": [62, 63, 69, 76, 79, 84, 84, 89, 96, 99, 105, 110, 120, 134, 134, 136, 149, 150, 161, 163, 170, 187, 195, 198, 201, 222, 237, 241, 251, 254, 272, 288, 290, 294, 320, 351, 353, 390, 400, 402, 421, 426, 432, 488, 489, 503, 507, 538, 563, 576, 661, 674, 677, 724, 765, 820, 823]}, "(ζ, ζ, 0)": {"ζ = 0": [0, 0, 0, 81, 81, 88, 89, 90, 91, 103, 104, 104, 123, 144, 144, 144, 152, 153, 153, 160, 161, 162, 184, 190, 207, 213, 227, 227, 228, 245, 254, 286, 296, 299, 321, 321, 324, 404, 414, 418, 428, 438, 438, 456, 466, 489, 489, 561, 573, 588, 667, 667, 676, 698, 763, 828, 837], "ζ = 1/3*": [62, 63, 68, 77, 80, 85, 87, 88, 91, 94, 97, 117, 123, 125, 131, 147, 148, 163, 168, 171, 173, 180, 188, 199, 202, 235, 238, 245, 251, 264, 276, 284, 285, 311, 335, 344, 350, 363, 396, 406, 407, 432, 443, 483, 488, 506, 517, 519, 565, 574, 664, 671, 676, 749, 749, 818, 822], "ζ = 1/2": [62, 63, 69, 76, 79, 84, 84, 89, 96, 99, 105, 110, 120, 134, 134, 136, 149, 150, 161, 163, 170, 187, 195, 198, 201, 222, 237, 241, 251, 254, 272, 288, 290, 294, 320, 351, 353, 390, 400, 402, 421, 426, 432, 488, 489, 503, 507, 538, 563, 576, 661, 674, 677, 724, 765, 820, 823]}, "(0, 0, ζ)": {"ζ = 0": [0, 0, 0, 81, 81, 88, 89, 89, 103, 104, 104, 120, 134, 144, 144, 144, 144, 152, 153, 153, 161, 161, 184, 184, 198, 207, 227, 227, 228, 245, 245, 296, 296, 299, 318, 321, 321, 396, 404, 418, 418, 428, 438, 438, 467, 489, 489, 573, 573, 667, 667, 667, 676, 676, 698, 837, 842], "ζ = 3/4*": [23, 23, 41, 68, 68, 88, 93, 93, 102, 108, 108, 115, 127, 141, 141, 143, 143, 154, 154, 156, 164, 164, 184, 184, 198, 210, 225, 228, 228, 240, 240, 294, 294, 299, 318, 326, 326, 398, 404, 416, 416, 427, 439, 439, 467, 488, 488, 573, 573, 665, 667, 667, 676, 676, 700, 837, 842], "ζ = 3/2": [41, 41, 53, 53, 66, 90, 93, 93, 98, 100, 112, 112, 126, 139, 139, 142, 142, 154, 154, 158, 166, 166, 184, 184, 199, 215, 220, 229, 229, 235, 235, 293, 293, 300, 317, 331, 331, 400, 403, 414, 414, 426, 440, 440, 467, 488, 488, 573, 573, 663, 668, 668, 676, 676, 702, 836, 842]}}, "density_of_states": {"bin_width_cm-1": 50, "percent_of_modes": [1, 15, 14, 12, 9, 8, 5, 4, 8, 5, 3, 4, 0, 6, 1, 2, 4]}, "mean_frequency_cm-1": 311, "mean_frequency_by_element_cm-1": {"Ba": 102, "La": 124, "Zn": 171, "W": 192, "O": 408}, "debye_temperature_of_the_mean_frequency_K": 596, "widest_gap_cm-1": 49, "branch_groups": [{"branches": 55, "range_cm-1": [0, 769], "kinetic_energy_percent": {"O": 62, "Ba": 11, "La": 11, "W": 11}}, {"branches": 2, "range_cm-1": [818, 842], "kinetic_energy_percent": {"O": 99}}], "zero_point_energy_meV_per_atom": 57.8, "vibrational_free_energy_meV_per_atom": {"50 K": 57, "100 K": 55, "200 K": 42, "298 K": 21, "600 K": -81, "1000 K": -273}, "vibrational_entropy_J_per_K_mol_atoms": {"50 K": 2.3, "100 K": 7.5, "200 K": 16.9, "298 K": 24.3, "600 K": 39.7, "1000 K": 51.9}, "isochoric_heat_capacity_J_per_K_mol_atoms": {"50 K": 4.8, "100 K": 10.4, "200 K": 16.8, "298 K": 20.0, "600 K": 23.4, "1000 K": 24.4}, "isochoric_specific_heat_at_298_K_J_per_g_K": 0.323, "mean_on_site_force_constant_N_per_m": {"Ba": 106, "La": 163, "Zn": 125, "W": 661, "O": 196}, "rms_displacement_along_one_axis_at_298_K_Å": {"Ba": 0.09, "La": 0.078, "Zn": 0.078, "W": 0.062, "O": 0.095}, "rms_displacement_along_one_axis_at_0_K_Å": {"Ba": 0.038, "La": 0.034, "Zn": 0.041, "W": 0.027, "O": 0.06}, "rms_displacement_by_axis_at_298_K_Å": {"Ba": {"c": 0.1, "perpendicular to c": 0.085}, "La": {"c": 0.078, "perpendicular to c": 0.078}, "Zn": {"c": 0.084, "perpendicular to c": 0.074}, "W": {"c": 0.064, "perpendicular to c": 0.061}, "O": {"c": 0.1, "perpendicular to c": 0.093}}}, "ground_state": {"method": "r²SCAN", "program": "dft", "energy_above_hull_meV_per_atom": 4, "magnetic_order": "none"}, "notes_on_the_results": {"notes": ["The zone's boundary is listed only where a wave doubles the cell. The softest mode there has 38% of its kinetic energy on La, 28% on W and 19% on O, and moves the atoms mostly perpendicular to c."]}, "run_times": {"this_property": ["r²SCAN single point, 21 runs (19 atoms, 32 k-points): 15 to 29 s each on 4 vCPUs (AMD EPYC), summing to 7.9 min.", "r²SCAN single point, 70 runs (38 atoms, 16 k-points): 12 to 22 s each on 16 vCPUs (AMD EPYC), summing to 20 min.", "r²SCAN DFPT permittivity and Born charges with their ground state (19 atoms, 32 k-points, further k-points of its own for the field's response): 17 s on 16 vCPUs (AMD EPYC).", "phonopy, phonon spectrum and thermal properties from given force constants (19 atoms): 9 s on 4 vCPUs (AMD EPYC).", "phonopy, phonon density of states from given force constants (19 atoms): 5 s on 4 vCPUs (AMD EPYC).", "phonopy, phonon dispersion from given force constants (19 atoms): 2 s on 4 vCPUs (AMD EPYC).", "Together these used 5.9 vCPU-hours."]}}